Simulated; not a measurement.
{"formula": "Rb2CaCdBr6", "space_group": "P2_1/c", "property": "band gap", "method": {"name": "HSE06, without phonons or spin–orbit coupling, but for the values that name the coupling", "program": "dft"}, "notes": ["The change that spin–orbit coupling makes to the gap is from HSE06 made self-consistent with it.", "Coordinates of k are in the reciprocal axes of the conventional cell."], "structure": {"cell": {"a": 7.579, "b": 7.88, "c": 13.331, "beta": 124.41}, "sites": [["Rb", "4e", 0.2729, 0.068, 0.7511], ["Ca", "2a", 0, 0, 0], ["Cd", "2d", 0.5, 0, 0.5], ["Br", "4e", 0.1786, 0.0062, 0.2546], ["Br", "4e", 0.2385, 0.6949, 0.0378], ["Br", "4e", 0.3458, 0.204, 0.0378]], "relaxed_in": "r²SCAN+rVV10", "starting_structure": "a calculated one from the Alexandria database"}, "values": {"band_gap_eV": 4.56, "gap_type": "indirect", "valence_top_at": "zone-boundary point k = (0, 0.5, 0.5)", "conduction_bottom_at": "Γ", "least_direct_gap_eV": 4.6, "least_direct_gap_at": "Γ", "band_gap_with_spin_orbit_eV": 4.42, "least_direct_gap_with_spin_orbit_eV": 4.49}, "ground_state": {"method": "r²SCAN+rVV10", "program": "dft", "energy_above_hull_meV_per_atom": 20, "band_gap_eV": 3.94, "magnetic_order": "none"}, "notes_on_the_results": {"on_the_method": {"known_error": "In our tests on ten ionic halides to which it gave 4 to 6 eV, HSE06 was 1.1 to 2.6 eV narrower than the measured band gap."}}, "run_times": {"this_property": ["HSE06 single point with band energies (20 atoms, 8 k-points, bands at 6 k-points): 23 s on 16 vCPUs (Intel Xeon).", "r²SCAN+SOC single point with band energies (20 atoms, 12 k-points, with a search for the band edges over many further k-points): 22 s on 16 vCPUs (Intel Xeon).", "HSE06+SOC single point with band energies (20 atoms, 8 k-points, bands at 1 k-point): 51 s on 32 vCPUs (AMD EPYC).", "r²SCAN single point (20 atoms, 18 k-points): 8 s on 4 vCPUs (AMD EPYC).", "r²SCAN single point (20 atoms, 75 k-points): 16 s on 16 vCPUs (Intel Xeon).", "r²SCAN single point with band energies, 2 runs (20 atoms, 18 k-points): 17 s (bands at 36 k-points) and 34 s (bands at 69 k-points) on 16 vCPUs (Intel Xeon).", "Together these used 58 vCPU-minutes."]}}